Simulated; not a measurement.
{"formula": "Ti2AlN", "space_group": "P6_3/mmc", "property": "sound speeds, the Debye temperature, and rough estimates of the thermal conductivity", "method": {"name": "Christoffel's equation for sound, starting from the crystal as relaxed in BLYP", "program": "dft", "run_in": "BLYP", "by_quantity": ["Debye temperature, longitudinal speed of sound, transverse speed of sound: BLYP, from the elastic constants"], "in_general": "The elastic constants, from strained cells in the ground state's own method, give the speeds and the Debye temperature. Cahill's model gives the conductivity of a glass, and Slack's formula a rough one for the crystal, with no scattering calculated and the anharmonicity guessed from Poisson's ratio. In our test on 51 measured crystals, with r²SCAN's elastic constants, Slack's was typically off by a factor of 2.6, either way. The ground state's own program gives the stresses. Our own scripts fit the elastic constants to them, and apply the published formulas."}, "values": {"longitudinal_sound_speed_of_a_polycrystal_in_km/s": 8.22, "shear_sound_speed_of_a_polycrystal_in_km/s": 5.02, "Debye_mean_of_the_sound_speeds_in_km/s": 5.54, "highest_sound_speed_in_any_direction_in_km/s": 8.34, "lowest_sound_speed_in_any_direction_in_km/s": 4.71, "acoustic_impedance_of_a_polycrystal_in_MRayl": 34.2, "Debye_temperature_from_the_elastic_constants_in_K": 690, "least_lattice_thermal_conductivity_at_300_K_by_Cahill's_model_in_W/(m_K)": 1.35, "lattice_thermal_conductivity_at_300_K_by_Slack's_formula_in_W/(m_K)": null}, "structure": {"cell": {"a": 3.037, "c": 13.683}, "sites": [["Ti", "4f", "1/3", "2/3", 0.5855], ["Al", "2c", "1/3", "2/3", 0.25], ["N", "2a", 0, 0, 0]], "relaxed_in": "BLYP", "starting_structure": "a calculated one from the Materials Project"}, "notes_on_the_results": {"notes": ["Sound, from the elastic constants by the DFT code's BLYP: in a polycrystal 8.22 km/s lengthwise and 5.02 in shear, from a bulk modulus of 141 GPa, a shear modulus of 105 GPa and a density of 4.16 g/cm³. Its acoustic impedance is 34.2 MRayl.", "The three waves' speeds in km/s are 8.16, 5.19 and 5.09 along a; 7.90, 5.19 and 5.19 along c. Over all directions they range from 4.71 to 8.34.", "Debye temperature: 690 K, from a mean speed of 5.54 km/s, which is over the single crystal's directions and weights the slowest waves most.", "Cahill's model gives 1.35 W/(m K) at 300 K for the conductivity that its lattice would have as a glass, which is roughly the least that it could have.", "In BLYP it is a metal, whose electrons carry and scatter heat, so Slack's estimate is left out."]}, "run_times": {"this_calculation": ["BLYP relaxation in a fixed cell for the elastic constants, 4 runs (8 atoms, 2,420 k-points): from 5 s (3 steps) to 42 s (4 steps) on 16 vCPUs, summing to 77 s."]}}